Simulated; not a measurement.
{"film": "amorphous InGaZnO₄ (cooled at 270 K/ps)", "defect": "an oxygen vacancy", "method": "Plane-wave PAW DFT in VASP 6.6.1, with the potentials In_d, Ga_d_GW, Zn, O and H, at 450 eV, in a periodic amorphous cell of about 72 metal atoms, made self-consistent at the one k-point (¼, ¼, ¼). Each run begins with a rough one in PBEsol, which in a charged cell gives a BRMIX warning, as it starts from neutral atoms. Every run is a single point at a structure that r²SCAN relaxed in our DFT code, in a cell that a learned potential had quenched. A defect's structure is a minimum from a search about one site. It needn't be the lowest there, nor its charge the stable one. The cell has one defect for about 100 O, and a uniform background cancels any charge. Its O are matched to the perfect film's by the least movement, which also names any vacant site, and a distance from the defect is from the nearest of that site and its H. r²SCAN and LAK are meta-GGAs, and HSE06 is a screened hybrid. A shift is a core electron's binding energy, as XPS sees it, less its element's mean in the perfect cell. An initial-state shift has no hole, and is that of the depth of r²SCAN's 1s level, for the metals too. A shift with the hole comes from the cost in total energy of taking an electron from one atom's O 1s, In 3d, Ga 2p or Zn 2p shell and out of the cell, while the valence electrons relax, without spin, and the atoms and the other core electrons are held. That cost less the 1s level's depth is set against its mean over eight O, or two atoms of that metal, drawn at random from the perfect cell, and the difference is added to the initial-state shift. A defect's cell is aligned with the perfect one on the levels of the half of the atoms that lie furthest from the defect. The atoms described are any hydroxyl's O, the nearest metal to any H on metal and, where electrons are trapped, the nearby metal or pair of metals whose spheres gain most s electrons in r²SCAN. Beside an H, those must also match the metals that hold the electrons in our DFT code. If that leaves no O or no metal, the most changed one is added, which is that within 4 Å whose 1s level the defect moves most, up or down. In, Ga and Zn count as bonded to O within 2.65, 2.35 and 2.5 Å, and to H within 2.45, 2.2 and 2.25, and H to O within 1.3.", "film's_making": "The film is modelled by 8 cubic, periodic and stoichiometric cells of 168 atoms, with no surface and no hydrogen of their own. A learned potential cooled each from a melt, at 270 K/ps from 1,900 to 700 K, at no pressure. r²SCAN relaxed the cells to zero pressure, though a cube keeps a shear stress of about 1 GPa, and aged them: it put a vacancy (neutral, and +2) or a proton at each O, or a hydride beside each metal atom, relaxed, undid that and relaxed again, and kept any form that was over 0.04 eV lower with no O–O or metal–metal bond. A wider search can still find lower ones. A sputtered or ALD film isn't made so, and its structure may differ.", "known_errors": "An initial-state shift can have the wrong sign beside a defect: in our first 450 or so defects, r²SCAN's hole added 0.4 to 1.0 eV at a hydroxyl, and took 0.3 to 1.0 eV from a metal with trapped electrons, 0.2 ± 0.1 from a hydride's metal and 0.1 ± 0.2 from an O beside a vacancy. Beside a charged defect that was alone, with no free carriers, the shifts would be roughly 0.2 eV higher for each positive charge and lower for each negative one, which can be 100% of them, and that isn't added. The few drawn atoms leave the zero of the shifts with a hole unsure by about 0.04 eV, or 8% of a shift of 0.5 eV. In five defects' cells, a cutoff of 600 eV or four k-points moved r²SCAN's shifts by at most 0.01 eV, or 2% of their mean size. Between gases, such shifts were within about 5% of those of PySCF with all electrons, though each metal had only two or three gases. No larger cell was tried, and no second code has repeated a film.", "lab_check": "Against hydroxyls' measured O 1s shifts in eight crystalline hydroxides and oxyhydroxides, r²SCAN's were 14% (0.16 eV) off on average, mostly too small, which passes our bar of 25%. LAK's and HSE06's were 12% off. In amorphous InGaZnO₄, ZnGa₂O₄ and ZnAl₂O₄, seven separations of O 1s from a metal's line, less the same in that metal's own oxide, were 92% (0.23 eV) off in r²SCAN, which misses that bar, though the sources themselves scatter by 0.1 to 0.3 eV. The shifts of metal–metal bonds in GaSe and InSe had the right sign and were 33% too small, but are too few for a test. No shift at a vacancy or a hydride was checked.", "series": "XPS shifts: oxygen vacancies in amorphous InGaZnO₄ (cooled at 270 K/ps)", "cell": {"name": "cell 3, site 101, from a later search", "atoms_with_no_defect": "In24 Ga24 Zn24 O96", "side_Å": 13.01, "film's_density_g/cm³": 5.75}, "charge": "+2", "metals_about_the_vacant_site_in_the_perfect_film": "InGa2", "atoms_within_4_Å_of_the_defect_or_described_below,_by_their_numbers_in_this_cell,_xyz_in_Å": "the vacant site: 0.00 0.00 0.00; O 93: 1.01 -1.14 0.03; Ga 45: -0.04 -1.07 1.63; In 9: -0.35 -1.04 -1.74; O 123: 0.07 0.63 2.25; O 101: -1.11 0.93 -2.03; In 12: 2.79 0.08 0.10; O 102: 1.98 2.04 0.49; Ga 33: 0.73 2.28 1.79; O 84: -1.42 -2.26 1.36; O 98: -2.48 -1.31 -1.25; Ga 46: -2.78 0.58 -1.34; O 152: -0.28 -3.16 -1.26; O 160: -2.98 1.68 0.15; Zn 61: 1.20 -3.29 -0.03; O 133: 0.76 -2.10 2.95; O 115: -0.82 3.28 1.59; O 113: 0.64 -1.24 -3.51; O 148: 3.12 0.22 -2.11; Ga 35: -2.01 3.34 0.16", "about_this_form": ["A wider search in r²SCAN has since found a lower form at this site and charge."], "atoms": [{"line": "O 1s of atom 93", "is": "the most changed O within 4 Å", "neighbours_(and_how_many_O_each_metal_has)": "Ga at 1.92 Å (4 O), Zn at 2.16 Å (4 O), In at 2.16 Å (6 O), In at 2.23 Å (5 O)", "from_the_defect_Å": 1.53, "in_the_perfect_film": "Zn at 1.94 Å (4 O), Ga at 1.95 Å (5 O), In at 2.15 Å (6 O), In at 2.24 Å (6 O)", "moved_from_there_Å": 1.38, "initial-state_shift_in_r²SCAN_eV": 1.28, "of_which_the_change_from_the_perfect_film_eV": 0.83, "shift_with_the_hole_eV": {"r²SCAN": 1.13, "LAK": 1.15, "HSE06": 1.2}}, {"line": "Zn 2p of atom 61", "is": "the most changed metal within 4 Å", "neighbours": "O at 1.93, 1.95, 2.11 and 2.16 Å; nearest metal Ga at 2.98 Å", "from_the_defect_Å": 3.5, "in_the_perfect_film": "O at 1.94, 1.95, 1.97 and 2.14 Å; nearest metal Ga at 2.92 Å", "moved_from_there_Å": 0.09, "initial-state_shift_in_r²SCAN_eV": 1.01, "of_which_the_change_from_the_perfect_film_eV": 0.44, "shift_with_the_hole_eV": {"r²SCAN": 0.95, "LAK": 1.01, "HSE06": 1.01}}], "other_atoms_within_4_Å": {"columns": "the atom (and its neighbours), its distance from the defect in Å, its initial-state shift in r²SCAN, and the change in that from the perfect film, in eV", "rows": ["Ga 45 (4 O, was 5 O) 1.95 0.35 0.41", "In 9 (5 O) 2.06 0.65 0.32", "O 123 (Ga2Zn) 2.33 0.37 0.51", "O 101 (In2Ga) 2.49 0.24 0.30", "In 12 (6 O) 2.79 0.49 0.01", "O 102 (InGa2) 2.89 0.52 0.34", "Ga 33 (4 O) 2.99 0.62 0.37", "O 84 (In2Ga) 2.99 0.09 0.12", "O 98 (In2GaZn) 3.07 0.46 0.03", "Ga 46 (4 O) 3.14 0.41 0.11", "O 152 (In3Zn) 3.42 0.43 -0.04", "O 160 (Ga3) 3.42 0.95 0.04", "O 133 (In2Ga, was In2GaZn) 3.70 0.12 0.31", "O 115 (InGa2) 3.73 0.44 0.02", "O 113 (InGaZn) 3.78 0.31 0.12", "O 148 (InGaZn2) 3.78 0.57 0.04", "Ga 35 (4 O) 3.90 0.60 -0.06"]}, "initial-state_shifts_in_r²SCAN_of_the_cell's_95_O": {"mean_change_from_the_perfect_film_of_the_12_within_4_Å_eV": 0.22, "greatest_eV": {"here": 1.28, "at_the_same_sites_in_the_perfect_film": 1.0}, "number_over_+0.8_eV": {"here": 7, "at_the_same_sites_in_the_perfect_film": 6}}, "rough_addition_to_the_shifts_beside_the_defect_if_it_were_alone,_with_no_background_or_free_carriers,_as_a_point_charge_in_the_film's_calculated_static_permittivity_eV": 0.41, "mean_seconds_for_one_hole_on_16_vCPUs,_with_the_last_two_starting_from_r²SCAN's_orbitals": {"the start in PBEsol": 208, "r²SCAN": 370, "LAK": 432, "HSE06": 2341}, "run_times": ["r²SCAN ground state, with core levels and field gradients, in VASP, 2 runs (167 to 168 atoms): 626 to 773 s each on 16 vCPUs (AMD EPYC, Intel Xeon).", "single points with a core hole in r²SCAN, then LAK, then HSE06, in VASP, 2 runs (167 atoms): 2,613 to 4,092 s each on 16 vCPUs (AMD EPYC, Intel Xeon).", "LAK ground state, with core levels and field gradients, in VASP (167 atoms): 870 s on 16 vCPUs (AMD EPYC).", "HSE06 ground state, with core levels and field gradients, in VASP (167 atoms): 4,025 s on 16 vCPUs (AMD EPYC)."]}